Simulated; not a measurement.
{"formula": "K2AgInF6", "space_group": "R-3", "property": "electric field gradients and quadrupole couplings", "method": {"name": "r²SCAN", "program": "dft", "known_error": "In our tests on 74 crystals, 83 quadrupole couplings of various elements lay typically 10% from the measured ones, and within 25% four times in five, though small ones can be far off."}, "notes": ["The gradients are for atoms at rest. Vzz is the tensor's principal value of largest size. A coupling is the size of eQVzz/h, for the isotope's tabulated quadrupole moment Q (Stone, IAEA, INDC(NDS)-0833, 2021).", "Spin–orbit coupling is left out, which can move the gradients at and beside In. In our tests it moved some heavy elements' by next to nothing, and Bi's in Bi₂Se₃ by over half.", "The remaining notes are on the crystal's structure and ground state.", "r²SCAN puts Cu's and Ag's filled d levels too high, so such a compound's gap is typically 1 to 2 eV too narrow, and can close."], "values": {"sites": {"K": {"Vzz_1e21_V_per_m2": 1.66, "asymmetry": 0.0, "isotope": "39K", "quadrupole_coupling_size_MHz": 2.41, "highest_NQR_line_MHz": 1.21}, "Ag": {"Vzz_1e21_V_per_m2": 3.93, "asymmetry": 0.0}, "In": {"Vzz_1e21_V_per_m2": 0.54, "asymmetry": 0.0, "Vzz_axis": "along c", "isotope": "115In", "quadrupole_coupling_size_MHz": 10.1, "highest_NQR_line_MHz": 1.68}, "F": {"Vzz_1e21_V_per_m2": 8.28, "asymmetry": 0.03}}}, "structure": {"cell": {"a": 6.299, "c": 14.547}, "sites": [["K", "6c", 0, 0, 0.2542], ["Ag", "3a", 0, 0, 0], ["In", "3b", 0, 0, 0.5], ["F", "18f", 0.0362, 0.4354, 0.2487]], "relaxed_in": "r²SCAN", "starting_structure": "a calculated one from the Open Quantum Materials Database"}, "ground_state": {"method": "r²SCAN", "program": "dft", "energy_above_hull_meV_per_atom": 14, "magnetic_order": "none"}, "notes_on_the_results": {"notes": ["By Löwdin's projections, In's p orbital along the axis of Vzz holds 0.35 electrons, and the two across it 0.34 each on average. These counts move charge from anions to cations, so they compare only between sites with like neighbours, and to about 0.03 electron. In our tests an imbalance of under 0.2 electron followed the gradient poorly."]}, "run_times": {"this_property": ["r²SCAN single point with electric field gradients (10 atoms, 6×6×6 k-mesh): 12 s on 4 vCPUs (Intel Xeon).", "r²SCAN single point (10 atoms, 6×6×6 k-mesh): 7 s on 4 vCPUs (AMD EPYC).", "Together these used 76 vCPU-seconds."]}}